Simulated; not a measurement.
{"material": "amorphous Si₉₄Zr₆ oxynitride with 93% N", "family": "silicate glasses and oxynitrides", "design": {"base": "Si", "second": "Zr", "second_percent": 6, "third": null, "third_percent": 0, "fourth": null, "fourth_percent": 0, "nitrogen": 93}, "nominal_atomic_percent": {"N": 53.68, "O": 4.04, "Si": 39.74, "Zr": 2.54}, "method": "The learned potential PET-MAD-S 1.6 cooled 6 melts of about 98 atoms (starting temperature 3700 to 4200 K) at 82 to 92 K/ps, with its pressure corrected to DFT's, to 45% of their starting temperature, and then to 300 K in a few ps. r²SCAN+rVV10 then relaxed each glass's atoms and volume at 0 K. Springs kept the hot anions from pairing. So fast a quench leaves more disorder than a real glass has, and the composition may really crystallise or unmix. VASP then calculated the cells in r²SCAN+rVV10 at one k-point, without spin. A cell counts as relaxed if no force is over 0.15 eV/Å. A learned potential proposes how the ions follow a strain or a field, and directions in which it slides are pinned. That can leave one cell's modulus a fifth too high. The moduli are Voigt's averages, an upper bound. Neighbours are counted within 1.32 times the cation's usual distance to its three nearest anions, and their means are over the cations. The mean bond length averages each kind of bond's median. The formation energy is from the elements' crystals and molecules, whose runs had their own cutoff and k-meshes, with no correction. The electrons' responses are plain r²SCAN's. The spectrum is of independent electrons on a finer mesh, with the empty bands raised by HSE06's shift. Tauc's line is fitted where α is 30,000 to 200,000 per cm, and no gap is given where it ends well below the cells' lowest transitions. The index is at 633 nm, from ε∞ in a finite field, with that spectrum's dispersion.", "check_against_measurements": {"summary": "Against measurements on dense films and bulk glasses of oxides and oxynitrides, this method's mean error, and its root-mean-square error in a change, were: density 1% low and 5% (45 cases); Young's modulus 18% low and 21% (29 cases); index 1% high and 3% (34 cases); dielectric constant κ 3% low and 37% (76 cases); Tauc gap 13% low and 23% (31 cases, and 1 with no value). Over amorphous materials of all sorts, they were 1% high and 2% for 50 bond lengths, and 1% high and 13% for 53 coordination numbers. No formation energy or thermal conductivity was compared.", "properties": {"density": {"bar": "met", "least_change_taken_as_resolved": "12%"}, "Young's modulus": {"bar": "missed, with an error in a change of 21% (23% among films), against a bar of 11% and 64% for predicting no change", "least_change_taken_as_resolved": "26%"}, "refractive index": {"bar": "missed, with an error in a change of 4.1% among films, against a bar of 3.5% and 19% for predicting no change", "least_change_taken_as_resolved": "7%"}, "dielectric constant κ": {"bar": "missed, with an error in a change of 37% (45% among films), against a bar of 15% and 90% for predicting no change", "least_change_taken_as_resolved": "45%"}, "Tauc gap": {"bar": "missed, with an error in a change of 23%, against a bar of 9% and 39% for predicting no change", "least_change_taken_as_resolved": "26%"}, "mean bond length": {"bar": "missed, with an error in a change of 2.7% among films, against a bar of 2% and 22% for predicting no change", "least_change_taken_as_resolved": "4%"}, "mean coordination number": {"bar": "missed, with an error in a change of 13% (15% among films), against a bar of 10% and 69% for predicting no change", "least_change_taken_as_resolved": "17%"}}}, "density_g_per_cm3": {"mean": 3.235, "standard_error": 0.03, "cells": 6}, "youngs_modulus_gpa": {"mean": 252.767, "standard_error": 7.917, "cells": 6}, "refractive_index": {"mean": 2.064, "standard_error": 0.012, "cells": 4}, "static_dielectric_constant": {"mean": 9.034, "standard_error": 0.221, "cells": 4}, "tauc_gap_ev": {"mean": 3.579, "standard_error": 0.027, "cells": 4}, "mean_coordination": {"mean": 4.133, "standard_error": 0.03, "cells": 6}, "mean_bond_length_angstrom": {"mean": 1.779, "standard_error": 0.008, "cells": 6}, "formation_energy_ev_per_atom": {"mean": -1.245, "standard_error": 0.011, "cells": 6}, "reuss_lower_bound_on_youngs_modulus_gpa": 248.191, "neighbours": {"N": {"Si": {"number": 2.826, "median_distance_angstrom": 1.741}, "Zr": {"number": 0.256, "median_distance_angstrom": 2.198}}, "O": {"Si": {"number": 1.917, "median_distance_angstrom": 1.643}, "Zr": {"number": 0.375, "median_distance_angstrom": 2.399}}, "Si": {"N": {"number": 3.816, "median_distance_angstrom": 1.741}, "O": {"number": 0.197, "median_distance_angstrom": 1.643}}, "Zr": {"N": {"number": 5.4, "median_distance_angstrom": 2.198}, "O": {"number": 0.6, "median_distance_angstrom": 2.399}}}, "spectrum": {"note": "Near and below the gap it includes the defect states that so fast a quench leaves.", "photon_energy_ev": [2.6, 3.1, 3.6, 4.1, 4.6, 5.1, 5.6, 6.1, 6.6], "epsilon_2": [0.0, 0.023, 0.027, 0.186, 0.399, 0.678, 0.957, 1.305, 1.755]}, "notes_on_the_results": {"remarks": ["HSE06's highest filled and lowest empty levels at Γ, which may be a defect's, lie 3.77, 3.90, 3.82, 2.79 eV apart in the cells. It puts the six levels on each side of the gap 0.96 eV further apart, on average, than r²SCAN does.", "Tauc's line is fitted to the cells' mean r²SCAN spectrum of independent electrons, raised by that much, where α is 30,000 to 200,000 cm⁻¹. α first reaches 10,000 cm⁻¹ at 3.90 eV and 100,000 cm⁻¹ at 5.50 eV.", "The cells' own indices are 2.038, 2.089, 2.051, 2.078, and those cells' mean density is 3.211 g/cm³."]}, "run_times": ["melt and quench on the learned potential PET-MAD-S 1.6 (with VASP's single points, to correct its pressure), 6 runs (97 to 104 atoms): 5,161 to 7,107 s each on 4 vCPUs (AMD EPYC).", "r²SCAN+rVV10 relaxation in VASP, 6 runs (97 to 104 atoms): 237 to 510 s each on 16 vCPUs (AMD EPYC).", "r²SCAN response to a field in VASP, 4 runs (97 to 104 atoms): 763 to 1,307 s each on 16 vCPUs (AMD EPYC).", "r²SCAN+rVV10 force constants in VASP, 4 runs (97 to 104 atoms): 330 to 539 s each on 16 vCPUs (AMD EPYC, Intel Xeon).", "r²SCAN+rVV10 elastic constants in VASP, 6 runs (97 to 104 atoms): 419 to 921 s each on 16 vCPUs (AMD EPYC, Intel Xeon).", "HSE06 levels in VASP, 4 runs (97 to 104 atoms): 95 to 132 s each on 16 vCPUs (AMD EPYC).", "r²SCAN optical spectrum in VASP, 4 runs (97 to 104 atoms): 256 to 521 s each on 16 vCPUs (AMD EPYC, Intel Xeon)."]}